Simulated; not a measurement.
{"formula": "ZrO2", "space_group": "P2_1/c", "property": "phonon-limited carrier mobility", "of": {"carriers": "holes"}, "method": {"name": "Iterated Boltzmann equation with all phonons and electron–phonon matrix elements in PBEsol at the structure given, dipoles and quadrupoles included, on bands that our own script fitted to HSE06's, without spin–orbit coupling", "program": "ABINIT 10.8.3, and our DFT code for HSE06's bands"}, "notes": ["The conductivity mass is the harmonic mean over three axes.", "Values without an axis are means over directions.", "The acoustic phonons' share is that of the resistivity's mean over directions, on the coarser mesh of wavevectors.", "The remaining notes are on the crystal's structure and ground state.", "The gap in r²SCAN is typically 20 to 30% too narrow, by our tests."], "caution": "Some of these results are doubtful; see the notes after them.", "structure": {"cell": {"a": 5.154, "b": 5.226, "c": 5.332, "beta": 99.41}, "sites": [["Zr", "4e", 0.2239, 0.0422, 0.2903], ["O", "4e", 0.0503, 0.7428, 0.5224], ["O", "4e", 0.4313, 0.1673, 0.6551]], "relaxed_in": "r²SCAN", "starting_structure": "a measured one from the Crystallography Open Database"}, "values": {"drift_mobility_300K_cm2_per_V_s": 5.9, "principal_drift_mobility_300K_cm2_per_V_s": [1.0, 7.5, 9.1], "weighted_mobility_300K_cm2_per_V_s": 40, "diffusion_coefficient_300K_cm2_per_s": 0.15, "momentum_relaxation_time_300K_fs": 8.3, "acoustic_branches_share_of_resistance_to_nearest_5_percent": 10, "conductivity_mass_300K_in_electron_masses": 2.5, "principal_conductivity_mass_300K_in_electron_masses": [1.5, 2.1, 17], "density_of_states_mass_of_all_valleys_300K_in_electron_masses": 3.6, "effective_density_of_states_300K_1e19_per_cm3": 17, "modelled_seebeck_coefficient_at_1e18_per_cm3_300K_microvolt_per_K": 610, "modelled_highest_power_factor_300K_microwatt_per_cm_K2": 4.5, "electronic_permittivity": 4.6, "static_permittivity": 20.5, "highest_phonon_energy_meV": 101}, "ground_state": {"method": "r²SCAN", "program": "our DFT code", "energy_above_hull_meV_per_atom": 0, "magnetic_order": "none"}, "notes_on_the_results": {"notes": ["The holes lie in one valley at Γ.", "The permittivities are PBEsol's, with its gap widened by 1.62 eV, as much as HSE06 widens it between PBEsol's edges. 1/ε∞ − 1/ε₀, together with the polar phonons' energy, sets how strongly those of long wavelength scatter. At shorter wavelengths the scattering keeps more of PBEsol's own screening.", "The Seebeck coefficient and the power factor are from a model with these carriers alone, in which the conductivity is a power of the energy, fitted to the Boltzmann equation's solution. The power factor is the highest within the doping that the model covers, at about 2 × 10²⁰ per cm³. The model leaves out scattering by dopants, screening by their carriers, and phonon drag. In our tests on 19 samples of seven crystals, within the doping that it covers, it gave 0.3 to 1.4 times the measured Seebeck coefficients, and typically 0.8 times. It gave 1.2 to 6 times four measured power factors. Whether a crystal with so wide a gap can be doped that far isn't calculated. With a third as many wavevectors the power factor is 17% higher.", "With PBEsol's own bands (conductivity mass 2.5 mₑ) and electronic permittivity (5.3), the mobility would be about the same. With a third as many wavevectors for the carriers, the mobility is 11% higher, so a finer mesh would probably lower it further. That is for the mean. The coarser mesh gives principal values of 1.1, 8.6 and 9.9.", "The holes are scattered so strongly that they may be trapped as polarons and hop. Their mobility would then be far lower than this.", "So large a static permittivity rests on soft harmonic phonons, in a functional that didn't relax the structure, and may be far off. Seven such crystals got 0.5 to 4.7 times their measured values, and typically 1.2 times."], "on_the_method": {"known_error": "It leaves out defects, dopants, polarons and two-phonon scattering, and our tests, in which ten mobilities came out 0.7 to 3.2 times those measured, had no carriers as slow as these."}}, "run_times": {"this_property": ["ABINIT, PBEsol search for band valleys with its ground state (12 atoms): 9.2 min on 32 vCPUs (Intel Xeon).", "ABINIT, PBEsol DFPT electron–phonon coupling with its ground state and iterative Boltzmann mobilities (12 atoms, 3×3×3 q-mesh, k-meshes up to 8×20×16 near the band edge): 2.5 h on 60 vCPUs (AMD EPYC)."]}}